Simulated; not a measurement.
{"formula": "KCoAu3(CN)6", "space_group": "P312", "property": "piezoelectric response", "method": {"name": "r²SCAN, from the Berry phases and stresses of strained cells, the Born charges and the vibrations at Γ, at 0 K, with those charges from Berry phases, and with the electronic permittivity in HSE06, in its magnetic order", "program": "dft", "known_error": "In our tests of r²SCAN on three crystals like wurtzite, d₃₃ was 2 to 20% from the measured one, and a soft crystal's coefficients, or those whose electrons' and atoms' parts largely cancel, can be much further off; none of those tests was on a magnet."}, "notes": ["The coefficients are the independent ones of one domain, in Voigt's notation, with x along a and y in the plane of a and b. e is for a held strain, and d for a free crystal. Both change sign in the inverted crystal.", "The values leave out spin–orbit coupling.", "The remaining notes are on the crystal's structure and ground state.", "r²SCAN can choose the wrong magnetic order, or give one to a crystal that really has none.", "r²SCAN puts the magnetic metals Cr, Fe and Co too low in energy beside many of their compounds, so this crystal's energy above the hull may be too high."], "caution": "Some of these results are doubtful; see the notes after them.", "structure": {"cell": {"a": 6.822, "c": 7.734}, "sites": [["K", "1a", 0, 0, 0], ["Co", "1c", "1/3", "2/3", 0], ["Au", "3k", 0.8288, 0.1712, 0.5], ["C", "6l", 0.3401, 0.0128, 0.7147], ["N", "6l", 0.0855, 0.4203, 0.8388]], "relaxed_in": "r²SCAN", "starting_structure": "a measured one from the Crystallography Open Database"}, "values": {"largest_longitudinal_e_C_per_m2": 0.06, "largest_longitudinal_d_pC_per_N": 7.7, "largest_shear_d_pC_per_N": null, "size_of_hydrostatic_d_pC_per_N": 0.0, "largest_longitudinal_g_mV_m_per_N": 200, "largest_thickness_coupling_k2_percent": 0.3, "largest_shear_thickness_coupling_k2_percent": null, "largest_clamped_film_e31f_C_per_m2": 0.13, "largest_harvesting_figure_GPa": 0.44, "e_C_per_m2": {"e14": -0.04, "e22": 0.06}, "d_pC_per_N": null, "elastic_constants_GPa": {"C11": 33.4, "C12": 19.9, "C13": 51.9, "C33": 149, "C44": 25.5, "C15": -9.6}}, "ground_state": {"method": "r²SCAN", "program": "dft", "energy_above_hull_meV_per_atom": 235, "magnetic_order": "ferromagnetic", "kind_of_order_is_decided_in_this_method": false}, "notes_on_the_results": {"notes": ["Perturbation theory here doesn't take r²SCAN with spin, so the electronic permittivity, on which k² and g rest in part, is HSE06's. The DFT code puts the error of ε∞ from its k-points at 0.062, or 1.9% of its mean, which is within the 5% that we allow. In our tests HSE06's electronic permittivity was 5% below the measured one in MnO, and 7 to 25% below PBEsol+U's in four oxides.", "Strain coefficients, for a free crystal, as calculated but too unsure to count: d₁₄ = 4.3 and d₂₂ = 7.7 pC/N.", "The longitudinal e is largest in size along the lattice's [1 −1 0], at +0.06 C/m². Of that, 0.00 comes from the electrons with the atoms held, and +0.06 from the atoms' shifts, to which the vibration at 91 cm⁻¹ (46% K, 29% N, 14% C and 11% Au, by kinetic energy) gives +0.06.", "A plate's most nearly longitudinal thickness vibration has a coupling k² of up to 0.3%, with the plate's normal along the lattice's [1 −1 0]. Along it, the static permittivity with the cell held is 4.3, and the stiffness against stretching is 33 GPa. A shear thickness vibration's k² is too unsure to count as a result, since a small error in the forces would change it by more than a quarter.", "In a film that its substrate holds in the plane, the transverse coefficient e₃₁,f, which is the charge on its faces for a stretch in the plane, is up to 0.13 C/m² in size, with the film's normal along (x, y, z) = (0.67, 0.67, 0.31). With that normal, e₃₁,f is +0.13 C/m² for a stretch along (x, y, z) = (0.31, −0.63, 0.71), against +0.06 for one across that. Of the +0.13, 0.00 comes from the electrons with the atoms held, and +0.13 from the atoms' shifts, to which the vibration at 91 cm⁻¹ (46% K, 29% N, 14% C and 11% Au, by kinetic energy) gives +0.13. The harvesting figure e₃₁,f²/ε is up to 0.44 GPa, with the normal along (x, y, z) = (0.22, 0.93, 0.29), where the film's relative permittivity is 4.3.", "The strain coefficients d are too unsure to count one by one, since together they would change by more than a quarter with C₁₁, C₂₂, … C₆₆ each 1 GPa stiffer and the vibrations stiffer by their likely error. Most of that change comes from the elastic constants. So stiffened, the largest shear coefficient would be 11.4 pC/N. The largest longitudinal d is less sensitive, and is 7.7 pC/N in size, with the field along the lattice's [1 −1 0]. A plate's largest voltage coefficient g is less sensitive, and is 200 mV m/N in size, with the field along the lattice's [1 −1 0]. The crystal isn't polar, so an equal pressure on all sides gives no polarisation.", "No total e here reaches 0.1 C/m², and two programs' values can differ by 0.02 C/m², so e and the figures that follow from it are rough.", "Those oversensitive figures came out as follows: the shear k² 1.9% and the largest shear coefficient 15.7 pC/N.", "For comparison, the crystal was relaxed again and calculated wholly in PBEsol, with a U of 3.32 eV on Co. Its volume there is 2.4% smaller. Its gap on the k-mesh is then 1.70 eV. That gives a largest longitudinal e of 0.06 C/m² and d of 7.2 pC/N, though a small error in the forces would change that d by more than a quarter. That relaxation, and any run in PBEsol with phonons or Berry phases, count in this record's times, but not in its values.", "The remaining notes are on the crystal's structure and ground state.", "The magnetic order is undecided, since the lowest states are too close to rank with confidence.", "Without a U, the gap in r²SCAN of a compound with moments on an open d shell can be several times too narrow."]}, "run_times": {"this_property": ["r²SCAN finite-difference Γ-point phonons with their ground state (17 atoms, 4×4×4 k-mesh, spin-polarised): 6.9 min on 16 vCPUs (Intel Xeon).", "r²SCAN single point with Berry-phase polarisation (17 atoms, 100 k-points, spin-polarised): 45 s on 4 vCPUs (Intel Xeon).", "r²SCAN single point with Berry-phase polarisation, 22 runs (17 atoms, spin-polarised): from 17 s to 76 s (both of those: 5×5×5 k-mesh) on 16 vCPUs (Intel Xeon), summing to 17 min.", "HSE06 single point (17 atoms, 3×3×3 k-mesh, spin-polarised): 72 s on 16 vCPUs (Intel Xeon).", "HSE06 DFPT permittivity and Born charges with their ground state (17 atoms, 3×3×3 k-mesh, 4×4×4 k-mesh for the field's response in a reduced basis, 2×2×2 k-mesh for the exact exchange in that response, spin-polarised): 66 min on 32 vCPUs (Intel Xeon).", "PBEsol+U single point, 5 runs (17 atoms, spin-polarised): from 16 s (3×3×3 k-mesh, light settings) to 66 s (150 k-points) on 4 vCPUs (Intel Xeon), summing to 2.5 min.", "PBEsol+U search for the lowest filling of the orbitals, 2 runs (17 atoms, 12 k-points, spin-polarised, light settings): 16 to 41 s each on 4 vCPUs (Intel Xeon).", "PBEsol+U relaxation (17 atoms, 48 k-points, spin-polarised, 7 steps): 16 s on 16 vCPUs (Intel Xeon).", "PBEsol+U single point with band energies (17 atoms, 150 k-points, bands at 34 k-points, spin-polarised): 20 s on 16 vCPUs (Intel Xeon).", "PBEsol+U single point with band energies (17 atoms, 150 k-points, bands at 8 k-points, spin-polarised): 50 s on 4 vCPUs (Intel Xeon).", "PBEsol+U DFPT Γ-point phonons, permittivity and Born charges with their ground state (17 atoms, 4×4×4 k-mesh, 384-point k-mesh for the field's response in a reduced basis, spin-polarised): 17 min on 16 vCPUs (Intel Xeon).", "PBEsol+U single point with Berry-phase polarisation (17 atoms, 5×5×5 k-mesh, spin-polarised): 44 s on 4 vCPUs (Intel Xeon).", "PBEsol+U single point with Berry-phase polarisation, 4 runs (17 atoms, 5×5×5 k-mesh, spin-polarised): 18 to 42 s each on 16 vCPUs (Intel Xeon), summing to 2.1 min.", "Together these used 48 vCPU-hours."]}}